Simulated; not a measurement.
{"compound": "Mn(CO)5I", "formula": "C5IMnO5", "g_per_mol": 321.9, "ligands_with_charges_guessed_from_their_bond_lengths": {"CO": "[C-]#[O+], bound by 1 C", "I": "[I-], bound by 1 I"}, "crystal": "The start is a measured structure (at 150 K, Blake et al., 1992, doi:10.1107/S0108270192005559; COD 2000638). As it's used here, it's in Cmcm and is made of molecules, with 2 C5IMnO5 in a primitive cell.", "method": "Plane-wave PAW DFT in VASP 6.6.1, at 520 eV, without spin–orbit coupling. rev-vdW-DF2 relaxed the crystal, with its cell and in its starting symmetry unless a mode at Γ proved clearly unstable, and the free molecule. r²SCAN-D4, r²SCAN+rVV10 and, in all but the dearest crystals, PBE0-D4 are single points on those structures. The compound is taken to stay this crystal and to evaporate whole: melting, other crystal forms, the loss of a ligand and decomposition weren't calculated, so a value doesn't show that it can be sublimed. Each molecule is in a cube that keeps it over 9 Å from its images, with a dipole correction. The crystal's k-mesh is 3×3×2 for its energies, in a primitive cell of 6.6×6.6×10.6 Å. PBE0's exact exchange is cut off at 7 Å in both phases. No larger or smaller molecule was tried in the vapour. Every method shares rev-vdW-DF2's harmonic vibrations. The crystal has no thermal expansion or disorder, which overstates the entropy of sublimation and the pressure. The gas is ideal, with one conformer and any mirror image. Above its melting point the real pressure is the liquid's, which is lower. The vibrations come from finite differences, of 0.015 Å in the gas and 0.015 Å in the crystal, in a cell of 72 atoms at one k-point, with Phonopy and no dipole–dipole correction. Imaginary modes count as real, and none as under 8 cm⁻¹.", "known_errors": ["In a check against measurements, rev-vdW-DF2 met our marks for enthalpies and temperatures, but missed our mark for changes between like compounds. They're mostly halides, carbonyls, cyclopentadienyls and β-diketonates, with no amide or alkoxide. Some vibrations, single points and gases' shapes were redone after its first scores.", "On 69 measured crystals the enthalpy's mean error was 13% in rev-vdW-DF2, 13% in r²SCAN-D4, 19% in r²SCAN+rVV10 and 11% in PBE0-D4, with biases of +8%, +3%, +17% and +3%. Part of that is the measurements', as two of one compound differ by 13% on average, in the 39 that have several. In rev-vdW-DF2 the change between 92 like pairs was off by 14 kJ/mol (81% of its mean size), with the right sign in 40 of the 53 changes of 10 kJ/mol or more.", "On 29, the kelvins at which a measured pressure is reached were off by 8%, 12%, 8% and 12%, in that order of methods, and the pressures by a mean 1.0, 1.6, 1.0 and 1.7 powers of ten. For the 16 metal-organics, hypothetical packings included, log10 of the calculated pressure over the measured one averaged +1.2, +1.9, +0.1 and +2.4, and 9 M(acac)3's entropies of sublimation were 12 to 20% too high, which r²SCAN+rVV10's high enthalpies offset.", "Hypothetical packings were off by 24% in 25 enthalpies and 15% in 6 temperatures, in rev-vdW-DF2. The worst temperature, ZrBr4's, was off by -44%.", "A second DFT program, our DFT code, repeated 44 early crystals' static energies on the same structures. It differed by a mean 1.5% in r²SCAN+rVV10, but was always lower in rev-vdW-DF2: by 4 to 7% for compounds with carbon, and by up to 18% for halides.", "In small crystals, 680 eV (six tested) or finer grids (five) moved the static energies by 0.6% at most. Another 3 Å on the least vacuum and the mesh's least repeat (eleven) moved them by up to 0.3%, or 2% in SbI3. A larger cell for the vibrations moved six crystals' entropies by up to 1.6%, and their lowest optical modes by up to 7%, but in 39 whose first cell had forces of over 0.04 eV/Å it moved the entropy by up to 6%, and in 17 of those a low mode by 10 to 58%. ", "For a random 30 early molecules of over 35 atoms, a longer search of the gas's shapes, from another seed, gained at most 0.6 kJ/mol (0.3% of the static energy). "], "spin": {"net_unpaired_electrons": "0", "about": "No other spin of the crystal's own molecule was calculated."}, "sublimation": [{"change": "Mn(CO)5I, crystal → Mn(CO)5I, gas", "static_energy_kJ_per_mol": {"rev-vdW-DF2": 71.7, "r²SCAN-D4": 73.4, "r²SCAN+rVV10": 81.6, "PBE0-D4": 82.8, "range": "11.1 kJ/mol, 14% of their mean size"}, "enthalpy_at_298_K_kJ_per_mol": {"rev-vdW-DF2": 66.9, "r²SCAN-D4": 68.6, "r²SCAN+rVV10": 76.8, "PBE0-D4": 78.1, "range": "11.2 kJ/mol, 15% of their mean size"}, "entropy_at_298_K_and_1_bar_J_per_mol_K": 197, "zero_point_change_kJ_per_mol": -2.7}], "vapour_pressure_over_the_crystal": {"°C": [-50, 0, 25, 50], "log10_Pa": {"r²SCAN-D4": [-0.8, 2.2, 3.3, 4.2], "r²SCAN+rVV10": [-2.7, 0.6, 1.9, 2.9], "PBE0-D4": [-3.0, 1.6, 2.7]}, "K_at_which_it_is_133_Pa_(1_Torr)": {"rev-vdW-DF2": 265, "r²SCAN-D4": 272, "r²SCAN+rVV10": 304, "PBE0-D4": 309, "range": "44 K, 15% of their mean size"}}, "parts_of_the_first_static_energy_kJ_per_mol": {"parting_the_rigid_molecules_in_rev-vdW-DF2": 72.9, "their_relaxing_in_the_gas_in_rev-vdW-DF2": -1.2, "the_D4_term_of_r²SCAN-D4": 43.6, "the_D4_term_of_PBE0-D4": 83.6}, "in_rev-vdW-DF2": {"mean_bonds_Å": {"measured": {"Mn–I": 2.694, "Mn–C": 1.879}, "relaxed_crystal": {"Mn–I": 2.717, "Mn–C": 1.844}, "gas": {"Mn–I": 2.705, "Mn–C": 1.841}}, "crystal": {"density_g_per_cm3": 2.498, "short_contacts_between_molecules_Å": {"O···O": 2.96, "O···C": 3.24, "I···C": 3.84, "Mn···O": 4.35}, "lowest_optical_modes_at_Γ_cm-1": "15 39 40 44 45 46 50 62 66 77 85 95", "space_group": "Cmcm", "hall_symbol": "-C 2c 2", "cell_Å_and_degrees": [7.483, 10.789, 10.603, 90.0, 90.0, 90.0], "fractional_sites": "I 0.5000 0.6046 0.7500; Mn 0.5000 0.3528 0.7500; O 0.5000 0.0779 0.7500; O 0.7093 0.8743 0.5556; C 0.5000 0.1853 0.7500; C 0.8225 0.8647 0.6287"}, "gas": {"Mn(CO)5I": {"search": "The learned potential OrbMol-v2 relaxed 32 shaken starts, with any groups turned, and no other isomer tried. DFT relaxed the shape that it has in the crystal's start, and the potential's lowest. They ended within 0.3 kJ/mol.", "ligand_atoms_at_bonding_distance": "Mn has 5 C and 1 I", "dipole_D": 1.92, "symmetry_within_0.3_Å": {"symmetry_number": 4}, "lowest_modes_cm-1": "58 58 58 85 85 90 98 101 101 192 368 402", "structure_Å": "I 1.237 -0.568 1.156; Mn -0.637 0.292 -0.595; O -2.686 1.233 -2.511; O 1.434 2.283 -1.476; O -1.485 2.169 1.591; O -2.387 -1.845 0.585; O 0.532 -1.732 -2.482; C -1.882 0.864 -1.760; C 0.637 1.519 -1.140; C -1.161 1.450 0.751; C -1.717 -1.024 0.131; C 0.082 -0.954 -1.760"}}}, "run_times": ["r²SCAN single point on a molecule, to choose its spin, in VASP (12 atoms): 68 s on 16 vCPUs (AMD EPYC).", "rev-vdW-DF2 relaxation of a crystal and its cell in VASP (24 atoms): 257 s on 16 vCPUs (AMD EPYC).", "rev-vdW-DF2 force constants of a crystal by finite differences in VASP (72 atoms): 771 s on 16 vCPUs (AMD EPYC).", "phonons and free energies from the force constants, in Phonopy (24 atoms): 2 s on 4 vCPUs (AMD EPYC).", "single points on a crystal, up to r²SCAN+rVV10, in VASP (24 atoms): 144 s on 16 vCPUs (Intel Xeon).", "single points on a crystal, up to PBE0, in VASP (24 atoms): 1,706 s on 16 vCPUs (Intel Xeon).", "rev-vdW-DF2 single point on a molecule in its crystal's shape, in VASP (12 atoms): 108 s on 16 vCPUs (Intel Xeon).", "a search of a molecule's shapes, with the learned potential OrbMol-v2 (12 atoms): 24 s on 8 vCPUs (AMD EPYC).", "rev-vdW-DF2 relaxation of a molecule in VASP, 2 runs (12 atoms): 580 to 654 s each on 16 vCPUs (AMD EPYC).", "rev-vdW-DF2 force constants of a molecule by finite differences in VASP (12 atoms): 1,126 s on 16 vCPUs (Intel Xeon).", "single points on a molecule, up to r²SCAN+rVV10, in VASP (12 atoms): 165 s on 16 vCPUs (AMD EPYC).", "single points on a molecule, up to PBE0, in VASP (12 atoms): 128 s on 16 vCPUs (AMD EPYC)."]}